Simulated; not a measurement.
{"formula": "CdCr2Se4", "space_group": "Fd-3m", "property": "relaxed structure and ground state", "method": {"name": "BEEF-vdW", "program": "VASP 6.6.1", "in_general": "The crystal is relaxed with density functional theory in VASP, a plane-wave PAW code, using BEEF-vdW, a nonlocal van der Waals functional that was trained on molecules, solids and surfaces, with spin. DFT starts from a learned potential's guess (PET-MAD or PET-OMat) where that lies near the starting structure, and from the starting structure too where the guess goes far. A few collinear magnetic orders are tried wherever a moment survives, and the relaxation keeps the starting symmetry unless such an order lowers it. All this is at 0 K, for perfectly ordered crystals, without zero-point energy, spin–orbit coupling or a Hubbard U. VASP gives the energies, forces and stresses, and our own optimiser moves the atoms and the cell, with the stress corrected for the finite cutoff."}, "structure": {"origin_choice": 2, "cell": {"a": 10.959}, "sites": [["Cd", "8a", 0.125, 0.125, 0.125], ["Cr", "16d", 0.5, 0.5, 0.5], ["Se", "32e", 0.2654, 0.2654, 0.2654]], "relaxed_in": "BEEF-vdW", "starting_structure": "a measured one from the Crystallography Open Database", "before_relaxation": {"space_group": "Fd-3m", "origin_choice": 2, "cell": {"a": 10.74}, "sites": [["Cd", "8a", 0.125, 0.125, 0.125], ["Cr", "16d", 0.5, 0.5, 0.5], ["Se", "32e", 0.2644, 0.2644, 0.2644]]}}, "values": {"volume_Å3_per_atom": 23.5, "density_g_per_cm3": 5.37, "formation_energy_eV_per_atom": -0.592, "band_gap_eV": 0.53, "least_direct_gap_eV": 0.7, "magnetic_order": "ferromagnetic", "net_spin_moment_μB_per_formula_unit": 6.0, "largest_atomic_spin_moment_μB": 2.97}, "measured": ["Measured at an unlisted temperature: a = 10.740 Å (Raccah et al., Journal of Applied Physics, 1966; COD 9012053). The relaxed volume is 6.2% larger. In the measured cell, the relaxed fractional coordinates put every atom within 0.02 Å of its measured place."], "notes_on_the_results": {"notes": ["Relaxed CdCr₂Se₄: space group Fd-3m, 14 atoms in the primitive cell, 23.50 Å³ per atom, 5.37 g/cm³", "Neighbours: Cd has 4 Se at 2.66 Å [CdSe₄ tetrahedron]. Cr has 6 Se at 2.58 Å [CrSe₆ octahedron, angles 82 to 98°]. Se has 3 Cr at 2.58 Å and 1 Cd at 2.66 Å. The shortest Cr–Cr distance is 3.87 Å.", "Formation energy: −0.592 eV per atom, from hcp Cd (space group P6_3/mmc), antiferromagnetic bcc Cr (space group Im-3m) and trigonal Se (space group P3_121).", "Magnetism: ferromagnetic, with a net moment of 6.00 μB per formula unit (μ₀M = 0.425 T). The moments within atomic spheres, whose radii are about 0.4 of each atom's shortest bond and so grow with it, are Cr 2.97, Se −0.12 μB.", "This is the lowest state found from six collinear starts. On the structure relaxed from parallel spins, rougher runs with fewer k-points give the states these energies in meV per Cr, by the share of Cr–Cr pairs that are opposed: parallel, 0; 1/4 at 3.87 Å and half at 6.71 Å, +17.6; 1/3 at 3.87 Å and 2/3 at 6.71 Å, +22; 2/3 at 3.87 Å and 1/3 at 6.71 Å, +52. With each relaxed and with the full k-points, the best other state lies 17.7 meV per Cr higher. The list leaves out further states, from +62 up.", "Band gap (BEEF-vdW): 0.53 eV, indirect, from Γ to a point near k = (0.86, 0, 0). Both edges belong to the majority spin. The least direct gap within one spin is 0.70 eV, at a point near k = (0.71, 0, 0). Here k is in the reciprocal axes of the conventional cell."]}, "run_times": {"this_calculation": ["VASP, BEEF-vdW single point, 6 runs (14 atoms): from 37 s (3×3×3 k-mesh, light settings) to 1.7 min (4×4×4 k-mesh, spin-polarised) on 16 vCPUs, summing to 7.0 min.", "VASP, BEEF-vdW single point, 4 runs (28 atoms, spin-polarised): from 2.7 min (16 k-points, light settings) to 6.7 min (32 k-points) on 32 vCPUs, summing to 17 min.", "The learned potential PET-OMat, finite-difference Hessian to precondition DFT's relaxation, 2 runs: 11 s (14 atoms) and 12 s (28 atoms) on 4 vCPUs (AMD EPYC).", "VASP, BEEF-vdW relaxation (14 atoms, 3×3×3 k-mesh, spin-polarised, 3 steps): 5.4 min on 16 vCPUs (AMD EPYC).", "VASP, BEEF-vdW relaxation (28 atoms, 32 k-points, spin-polarised, 3 steps): 18 min on 32 vCPUs (Intel Xeon).", "VASP, BEEF-vdW single point with band energies (14 atoms, 4×4×4 k-mesh, bands at 46 k-points, spin-polarised): 8.8 min on 16 vCPUs (AMD EPYC).", "Together these used 24 vCPU-hours."]}}